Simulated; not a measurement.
{"material": "Fm-3m VN(100) on P6₃/mmc Hf(10-11)", "family": "joints between two conductors", "design": {"substrate": "Hf", "film": "VN", "fit": 1}, "method": "One abrupt interface between two stoichiometric slabs in vacuum, at 0 K, with the film strained to the substrate. Indices are on the axes of each space group's standard setting. Each crystal was relaxed beforehand in r²SCAN+rVV10 in VASP. The learned potential PET-MAD ranked its faces and endings, and with D3 chose the arrangement, and but for magnetic metals and some other magnets set the film's thinning and inner displacements and each slab's far face, which DFT holds as they are. r²SCAN+rVV10 in our DFT code (PAW, 480 eV, dipole correction) relaxed up to 6 Å on each side of the interface, and the same atoms of each slab alone, for up to three pairs of endings. The values are those of the pair with the highest work of separation less the cost of its two cuts, which is the potential's less what the bare slabs gain in DFT.", "check_against_measurements": {"summary": "The works were compared with published values for 30 pairs. The 6 pairs of solid elements, whose values rest on estimated surface energies, were 0.27 J/m² off (root mean square), but the 24 of a metal on a carbide, nitride or boride, mostly measured as liquid drops and then raised by 28% (the median by which the solid metals' calculated surface energies exceed their liquids' measured surface tensions), were 1.3 J/m² too high on average, and their differences hardly beat predicting none (1.15 against 1.26 J/m²). The work functions of 41 faces, nearly all of elements, were 0.31 eV off, and 0.11 eV too low on average. Works between other compounds, and the distance, are unchecked. About a fifth of the library was added after this comparison: most of its magnets, ordered alloys and semimetals, every crystal of over 24 atoms, and those with Pr, Nd or a noble gas.", "properties": {"work of separation": {"bar": "missed, with an error in a change of 1.18 J/m², against a bar of 0.45 and 1.44 for predicting no change", "least_change_taken_as_resolved": "1.45 J/m²"}, "contact potential": {"bar": "missed, with an error in a change of 0.41 eV, against a bar of 0.30 and 0.82 for predicting no change", "least_change_taken_as_resolved": "0.45 eV"}}}, "warnings": ["VN is taken to have no magnetic order, and so has no spin here, whether or not r²SCAN would give it a moment.", "Nothing tests how far the two crystals would react in time, or whether this interface could be grown. Other faces, endings or oxygen contents can give very different values."], "caution": "Some of these results are doubtful; see the notes after them.", "substrate": {"formula": "Hf", "space_group": "P6_3/mmc", "lattice_lengths_A": [3.183, 3.183, 5.022], "face": "(10-11)", "cells_in_the_ending": 1, "outer_planes_before_relaxing": "Hf, Hf at 0.4 Å, Hf at 2.4 Å, Hf at 2.8 Å", "bare_work_function_eV": 4.02}, "film": {"formula": "VN", "space_group": "Fm-3m", "lattice_lengths_A": [4.099, 4.099, 4.099], "face": "(100)", "cells_in_the_ending": 1, "outer_planes_before_relaxing": "VN, VN at 2.0 Å", "on_the_relaxed_bare_face": "each element's outermost atom lies at a depth of 0.0 Å for N and 0.3 Å for V", "note": "The lattice lengths are the unstrained crystal's, and the bare levels the strained film's.", "bare_work_function_eV": 3.75}, "fit": "9 cells of VN(100) on 4 of Hf(10-11), with [01-3] along [1-210], in 72.9 Å² and 148 atoms; the film is strained by +1.0% and −4.5% in the plane and +1.2% along its normal", "values": {"work_of_separation_J_per_m2": 3.67, "shortest_distance_across_A": 2.09, "contact_potential_eV": -0.27}, "standard_errors": {}, "definitions": {"work_of_separation_J_per_m2": "The energy to part the interface into two relaxed slabs, with the film still strained.", "shortest_distance_across_A": "The shortest distance between an atom of the substrate and one of the film.", "contact_potential_eV": "The film's work function less the substrate's, on the bare faces that join."}, "search": ["the learned potential PET-MAD, with D3's dispersion, relaxed 32 placings, and has a work of separation of 3.76 J/m² for this one", "Hf ends, before relaxing and in one cell of its face, in Hf, Hf at 0.4 Å, Hf at 2.4 Å, Hf at 2.8 Å", "VN ends, before relaxing and in one cell of its face, in VN, VN at 2.0 Å"], "other_endings": [], "bonding": "shortest distance across 2.09 Å (N–Hf, the film's atom first); contacts within 1.17 times their covalent radii and 0.7 Å of both atoms' shortest: N–Hf 17.8 per nm² at 2.09–2.83 Å, V–Hf 6.9 per nm² at 2.72–2.88 Å", "structure": {"cell_A": [[6.365, 0.0, 0.0], [-3.183, 11.457, 0.0], [0.0, 0.0, 35.84]], "symbols": "Hf Hf Hf Hf Hf Hf Hf Hf Hf Hf Hf Hf Hf Hf Hf Hf Hf Hf Hf Hf Hf Hf Hf Hf Hf Hf Hf Hf Hf Hf Hf Hf Hf Hf Hf Hf Hf Hf Hf Hf V N V N V N V N V N V N V N V N V N V N V N V N V N V N V N V N V N V N V N V N V N V N V N V N V N V N V N V N V N V N V N V N V N V N V N V N V N V N V N V N V N V N V N V N V N V N V N V N V N V N V N V N V N V N", "substrate_atoms": 40, "positions_from_the_learned_potential_A": [[0.0, 1.16, 6.62], [-0.0, 4.31, 6.99], [1.59, 2.43, 8.87], [1.59, 5.52, 9.34], [0.0, 3.73, 11.36], [1.59, 1.09, 11.76], [1.6, 5.01, 13.75], [0.07, 2.35, 14.08], [2.01, 0.82, 16.31], [0.72, 3.7, 16.61], [-1.59, 6.89, 6.62], [-1.6, 10.04, 6.99], [0.0, 8.16, 8.87], [-0.0, 11.25, 9.34], [-1.59, 9.46, 11.36], [-0.0, 6.82, 11.76], [-0.0, 10.81, 13.8], [-1.67, 8.15, 14.1], [-0.46, 6.72, 16.51], [0.59, 9.63, 16.62], [3.18, 1.16, 6.62], [3.18, 4.31, 6.99], [4.78, 2.43, 8.87], [4.77, 5.52, 9.34], [3.18, 3.73, 11.36], [4.77, 1.09, 11.76], [4.84, 5.07, 13.93], [3.28, 2.42, 14.11], [5.22, 0.85, 16.53], [4.01, 3.81, 16.72], [1.59, 6.89, 6.62], [1.59, 10.04, 6.99], [3.19, 8.16, 8.87], [3.18, 11.25, 9.34], [1.59, 9.46, 11.36], [3.18, 6.82, 11.76], [3.14, 10.8, 13.91], [1.5, 8.11, 14.14], [2.7, 6.35, 16.2], [3.71, 9.31, 16.59], [0.29, 3.16, 28.96], [0.82, 1.25, 29.22], [4.73, 2.53, 27.15], [0.31, 3.17, 27.01], [0.3, 3.17, 24.97], [4.72, 2.53, 24.97], [4.86, 2.71, 23.01], [0.46, 3.32, 22.89], [0.46, 3.27, 20.77], [4.84, 2.68, 20.91], [4.96, 2.58, 18.94], [0.52, 3.39, 18.75], [-0.77, 6.98, 28.96], [-0.24, 5.07, 29.22], [3.67, 6.35, 27.15], [-0.75, 6.99, 27.01], [-0.76, 6.99, 24.97], [3.66, 6.35, 24.97], [3.92, 6.54, 23.04], [-0.55, 7.17, 22.87], [-0.52, 7.11, 20.74], [3.85, 6.51, 20.9], [3.94, 6.57, 18.9], [-0.56, 7.21, 18.72], [1.7, 5.71, 28.96], [2.24, 3.8, 29.22], [-0.22, 5.08, 27.15], [1.73, 5.72, 27.01], [1.72, 5.72, 24.97], [-0.23, 5.08, 24.97], [-0.08, 5.27, 23.03], [1.89, 5.86, 22.91], [1.87, 5.89, 20.85], [-0.12, 5.19, 20.92], [-0.21, 5.25, 18.94], [1.17, 5.7, 17.55], [4.18, 4.43, 28.96], [4.71, 2.53, 29.22], [2.26, 3.81, 27.15], [4.2, 4.44, 27.01], [4.19, 4.44, 24.97], [2.25, 3.81, 24.97], [2.45, 3.94, 23.02], [4.34, 4.6, 22.88], [4.22, 4.59, 20.76], [2.37, 3.92, 20.83], [2.27, 4.53, 18.85], [4.26, 4.53, 18.78], [-1.83, 10.8, 28.96], [-1.3, 8.89, 29.22], [2.61, 10.17, 27.15], [-1.81, 10.81, 27.01], [-1.82, 10.81, 24.97], [2.6, 10.17, 24.97], [2.83, 10.33, 23.04], [-1.63, 10.97, 22.89], [-1.67, 10.97, 20.83], [2.76, 10.31, 20.93], [2.58, 10.28, 18.94], [-1.2, 10.59, 17.58], [0.64, 9.53, 28.96], [1.18, 7.62, 29.22], [-1.28, 8.9, 27.15], [0.67, 9.53, 27.01], [0.66, 9.54, 24.97], [-1.29, 8.9, 24.97], [-1.14, 9.08, 23.02], [0.82, 9.69, 22.89], [0.82, 9.68, 20.77], [-1.13, 9.03, 20.9], [-1.14, 9.13, 18.93], [0.82, 9.51, 18.76], [3.12, 8.25, 28.96], [3.65, 6.34, 29.22], [1.2, 7.63, 27.15], [3.14, 8.26, 27.01], [3.13, 8.26, 24.97], [1.19, 7.63, 24.97], [1.41, 7.82, 23.05], [3.3, 8.4, 22.86], [3.26, 8.4, 20.69], [1.36, 7.77, 20.82], [1.48, 7.47, 18.71], [3.34, 8.46, 18.67], [2.76, 1.89, 28.96], [0.12, 11.44, 29.22], [0.84, 1.26, 27.15], [2.79, 1.9, 27.01], [2.78, 1.9, 24.97], [0.83, 1.26, 24.97], [1.09, 1.44, 23.05], [2.95, 2.05, 22.83], [2.91, 1.99, 20.57], [1.0, 1.4, 20.89], [1.01, 1.53, 18.86], [2.97, 1.97, 18.39], [5.24, 0.62, 28.96], [2.59, 10.16, 29.22], [0.14, 11.45, 27.15], [5.26, 0.62, 27.01], [5.25, 0.62, 24.97], [0.12, 11.44, 24.97], [3.51, 0.21, 23.03], [5.44, 0.77, 22.88], [5.47, 0.78, 20.73], [3.49, 0.14, 20.86], [3.34, 0.03, 18.83], [5.45, 0.72, 18.68]], "relaxed_positions_A": [[0.0, 1.16, 6.62], [-0.0, 4.31, 6.99], [1.59, 2.43, 8.87], [1.59, 5.52, 9.34], [0.0, 3.73, 11.36], [1.59, 1.09, 11.76], [1.58, 5.02, 13.75], [0.05, 2.34, 14.09], [1.95, 0.72, 16.21], [0.83, 3.6, 16.67], [-1.59, 6.89, 6.62], [-1.6, 10.04, 6.99], [0.0, 8.16, 8.87], [-0.0, 11.25, 9.34], [-1.59, 9.46, 11.36], [0.0, 6.82, 11.76], [-0.01, 10.78, 13.77], [-1.62, 8.12, 14.08], [-0.38, 6.68, 16.54], [0.58, 9.67, 16.63], [3.18, 1.16, 6.62], [3.18, 4.31, 6.99], [4.78, 2.43, 8.87], [4.77, 5.52, 9.34], [3.18, 3.73, 11.36], [4.77, 1.09, 11.76], [4.83, 5.06, 13.86], [3.23, 2.46, 14.13], [5.12, 0.94, 16.5], [4.17, 3.86, 16.7], [1.59, 6.89, 6.62], [1.59, 10.04, 6.99], [3.19, 8.16, 8.87], [3.18, 11.25, 9.34], [1.59, 9.46, 11.36], [3.18, 6.82, 11.76], [3.14, 10.75, 13.85], [1.55, 8.09, 14.15], [2.78, 6.3, 16.21], [3.75, 9.24, 16.57], [0.5, 3.28, 29.01], [1.04, 1.37, 29.28], [4.95, 2.65, 27.21], [0.53, 3.29, 27.07], [0.52, 3.29, 25.02], [4.94, 2.65, 25.02], [4.81, 2.63, 23.07], [0.46, 3.28, 22.93], [0.46, 3.28, 20.79], [4.9, 2.66, 20.93], [5.06, 2.59, 18.95], [0.58, 3.27, 18.77], [-0.56, 7.1, 29.01], [-0.02, 5.19, 29.28], [3.89, 6.47, 27.21], [-0.53, 7.11, 27.07], [-0.54, 7.11, 25.02], [3.88, 6.47, 25.02], [4.06, 6.47, 23.07], [-0.46, 7.17, 22.9], [-0.41, 7.15, 20.71], [3.95, 6.5, 20.9], [4.02, 6.5, 18.9], [-0.49, 7.19, 18.67], [1.92, 5.83, 29.01], [2.46, 3.92, 29.28], [-0.0, 5.2, 27.21], [1.94, 5.84, 27.07], [1.93, 5.84, 25.02], [-0.01, 5.2, 25.02], [-0.02, 5.24, 23.06], [1.97, 5.85, 22.95], [1.98, 5.87, 20.86], [-0.03, 5.22, 20.95], [-0.08, 5.21, 18.99], [1.28, 5.62, 17.59], [4.39, 4.55, 29.01], [4.93, 2.65, 29.28], [2.47, 3.93, 27.21], [4.42, 4.56, 27.07], [4.41, 4.56, 25.02], [2.46, 3.93, 25.02], [2.39, 3.89, 23.07], [4.38, 4.55, 22.93], [4.28, 4.55, 20.77], [2.41, 3.9, 20.9], [2.35, 4.33, 18.91], [4.35, 4.5, 18.76], [-1.62, 10.92, 29.01], [-1.08, 9.01, 29.28], [2.83, 10.29, 27.21], [-1.59, 10.93, 27.07], [-1.6, 10.93, 25.02], [2.82, 10.29, 25.02], [2.77, 10.29, 23.08], [-1.59, 10.93, 22.92], [-1.59, 10.92, 20.83], [2.8, 10.29, 20.86], [2.95, 10.4, 18.89], [-1.52, 10.79, 17.83], [0.86, 9.65, 29.01], [1.39, 7.74, 29.28], [-1.06, 9.02, 27.21], [0.88, 9.65, 27.07], [0.87, 9.66, 25.02], [-1.07, 9.02, 25.02], [-1.21, 8.99, 23.08], [0.83, 9.65, 22.9], [0.8, 9.66, 20.68], [-1.09, 9.0, 20.92], [-1.09, 9.13, 18.94], [0.91, 9.59, 18.69], [3.33, 8.37, 29.01], [3.87, 6.46, 29.28], [1.41, 7.75, 27.21], [3.36, 8.38, 27.07], [3.35, 8.38, 25.02], [1.4, 7.74, 25.02], [1.46, 7.83, 23.07], [3.33, 8.36, 22.88], [3.34, 8.36, 20.65], [1.46, 7.78, 20.8], [1.54, 7.42, 18.76], [3.37, 8.43, 18.6], [2.98, 2.01, 29.01], [0.33, 11.56, 29.28], [1.06, 1.38, 27.21], [3.0, 2.02, 27.07], [2.99, 2.02, 25.02], [1.05, 1.38, 25.02], [1.16, 1.42, 23.07], [2.99, 1.99, 22.89], [3.02, 2.0, 20.62], [1.09, 1.39, 20.88], [1.04, 1.27, 18.87], [3.0, 2.07, 18.55], [5.46, 0.74, 29.01], [2.81, 10.28, 29.28], [0.35, 11.57, 27.21], [5.48, 0.74, 27.07], [5.47, 0.74, 25.02], [0.34, 11.56, 25.02], [3.63, 0.08, 23.08], [5.53, 0.77, 22.89], [5.54, 0.8, 20.7], [3.56, 0.12, 20.86], [3.33, 0.07, 18.87], [5.41, 0.73, 18.61]], "largest_force_eV_per_A": 0.069}, "notes_on_the_results": {"warnings": ["The joined cell has rearranged, moving an atom of N in VN by 1.4 Å, and another search could end elsewhere."]}, "run_times": ["structure search with the learned potential PET-MAD and D3 (148 atoms): 284 s on 16 vCPUs (AMD EPYC).", "r²SCAN+rVV10 relaxation of a slab in our DFT code, 4 runs (40 to 148 atoms): 135 to 2,848 s each on 16 vCPUs (AMD EPYC).", "r²SCAN+rVV10 single point of a slab in our DFT code (148 atoms): 492 s on 60 vCPUs (Intel Xeon).", "r²SCAN+rVV10 single point of a slab in our DFT code, 2 runs (40 to 108 atoms): 78 to 370 s each on 16 vCPUs (AMD EPYC, Intel Xeon)."]}